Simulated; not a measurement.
{"formula": "Cs3Pm(PO4)2", "space_group": "P-3m1", "property": "relaxed structure and formation energy", "method": {"name": "r²SCAN", "program": "our DFT code", "known_error": "On compounds of trivalent lanthanides with 4f in the core in our tests, it missed measured volumes by 1.5% and five formation enthalpies by 0.1 eV per atom on average. Its competing phases and elements may have used any of our builds. Put on one zero, their energies agreed within 0.13 meV per atom in nine of ten, but about one magnetic run in fifty ended in another state."}, "notes": ["A learned potential took the relaxation's first steps, and DFT finished it. No distortion of lower symmetry was looked for, except any that an order of spins or orbitals brings, so the crystal may be unstable against one.", "The hull is built from a list of measured and predicted phases of these elements, in the same method. Most of those were relaxed by a learned potential and then loosely by DFT, which in a few left the potential's cell as it was.", "The density takes Pm's mass number as 145.", "A label such as Cs1 counts that element's sites, in the structure's order.", "The formation energy is relative to bcc Cs, double hcp Pm, black P (measured enthalpies usually start from red P or else from white P, which lies higher) and O₂ molecules.", "Our list of phases has no other structure of this formula, so none was compared.", "Pm is calculated as trivalent, with its 4f electrons held in the core, so their moment and levels are left out. Its PAW file is pslibrary's, regenerated with an added f projector that was set by agreement with VASP.", "Holding 4f in the core leaves false steps in formation energy from one lanthanide to the next. In our tests against measurement, and relative to La₂O₃, the sesquioxides in plain r²SCAN are bound too weakly by 0.4 eV for each Pr, 0.25 for Nd and 0.1 for Sm, and too strongly by up to 0.1 for Tb to Er and 0.2 for Tm. Gd's and Lu's, with 4f in the valence, are 0.15 and 0.2 too weak on that scale. The steps are smaller in alloys. The energy above the hull mostly cancels these steps. A frozen 4f shell overstates the lanthanides' contraction. In our r²SCAN tests against measured cells, insulators' volumes were typically 2% too large with Pr or Nd and 1 to 2% too small with Dy to Tm, against 0.5% too large with Y, La or Lu.", "Promethium has no stable isotope, so this crystal is radioactive.", "The gap in r²SCAN is usually too narrow, but the 4f levels that are left out, above all Pr's and Tb's, can really lie inside a wide gap, and make the real one narrower still."], "values": {"formation_energy_eV_per_atom": -2.761, "energy_above_hull_meV_per_atom": 0, "band_gap_eV": 5.36, "gap_is_direct": false, "least_direct_gap_eV": 5.47, "density_g_per_cm3": 4.74, "volume_Å3_per_atom": 18.35, "magnetic_order_without_4f_moments": "none", "dimensions_of_bonding": 3, "is_polar": false, "nearest_neighbours_Å": {"P–O": 1.52, "Pm–O": 2.34, "Cs–O": 2.92}, "neighbours": {"Cs1": "12 O (6 at 3.51 and 6 at 3.55 Å)", "Cs2": "7 O (1 at 2.92 and 6 at 3.11 Å) [3 more O at 3.55 Å]", "Pm": "6 O at 2.34 Å [PmO₆ octahedron]", "P": "4 O (1 at 1.52 and 3 at 1.55 Å)", "O1": "1 P at 1.52 Å and 7 Cs (1 at 2.92, 3 at 3.51 and 3 at 3.55 Å)", "O2": "1 P at 1.55 Å, 1 Pm at 2.34 Å and 3 Cs (2 at 3.11 and 1 at 3.55 Å)"}, "shortest_distances_of_other_pairs_Å": {"Cs–P": 3.42, "Cs–Cs": 3.93}, "lowest_mixture_of_other_formulas": [{"formula": "Cs3PO4", "space_group": "Pnma", "share_of_atoms": 0.571, "formation_energy_eV_per_atom": -2.348, "structure_is_from": "the Materials Project"}, {"formula": "PmPO4", "space_group": "P2_1/c", "share_of_atoms": 0.429, "formation_energy_eV_per_atom": -3.265, "structure_is_by_analogy": true}], "energy_above_that_mixture_meV_per_atom": -20}, "structure": {"cell": {"a": 5.868, "c": 8.616}, "sites": [["Cs", "1a", 0, 0, 0], ["Cs", "2d", "1/3", "2/3", 0.231], ["Pm", "1b", 0, 0, 0.5], ["P", "2d", "1/3", "2/3", 0.7153], ["O", "2d", "1/3", "2/3", 0.8922], ["O", "6i", 0.1895, 0.8105, 0.6541]], "relaxed_in": "r²SCAN", "before_relaxation": {"source": "a calculated one from the Alexandria database", "space_group": "P-3m1", "cell": {"a": 5.906, "c": 8.752}, "sites": [["Cs", "1a", 0, 0, 0], ["Cs", "2d", "1/3", "2/3", 0.229], ["Pm", "1b", 0, 0, 0.5], ["P", "2d", "1/3", "2/3", 0.7134], ["O", "2d", "1/3", "2/3", 0.8892], ["O", "6i", 0.1891, 0.8109, 0.6527]]}}, "notes_on_the_results": {"notes": ["Through its 6 O, Pm shares corners with 6 P. Through its 4 O, P shares corners with 3 Pm. That count leaves out Cs.", "No moments survive from a start with parallel spins.", "The band gap is indirect, from A to Γ. The least direct gap lies at Γ."]}, "run_times": {"relaxation_and_ground_state": ["The learned potential PET-OMat, first guess at the structure, which DFT may not use (14 atoms): 8 s on 4 vCPUs (Intel Xeon).", "Our DFT code, r²SCAN single point, 2 runs (14 atoms): 13 s (36 k-points, spin-polarised) and 20 s (240 k-points) on 4 vCPUs (Intel Xeon).", "Our DFT code, r²SCAN relaxation (14 atoms, 36 k-points, 5 steps): 15 s on 4 vCPUs (Intel Xeon).", "Our DFT code, r²SCAN single point with band energies, 3 runs (14 atoms, 36 k-points): from 9 s (bands at 6 k-points) to 18 s (bands at 46 k-points) on 4 vCPUs (Intel Xeon), summing to 37 s.", "Together these used 6.2 vCPU-minutes."]}}